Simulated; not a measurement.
{"material": "Pd(111) on ZnWO₄(010) (wolframite structure)", "family": "metal films on oxides and halides", "design": {"metal": "Pd(111)", "substrate": "ZnWO4(010)"}, "interface": "Pd(111) on ZnWO₄(010) (wolframite structure)", "metal_structure": "fcc", "model": "A clean film on a clean face, at 0 K. It is strained to a common cell with at least six of its atoms to a layer, and never to a smaller one or a multiple of that, even where the two lattices match, so it usually meets the face at many different sites. The work of adhesion is the work to part them, or twice the metal's surface energy if that is less. The contact angle follows from it by the Young–Dupré equation.", "method": "r²SCAN+rVV10 with PAW at 450 eV, in the DFT code. The learned potential PET-MAD searched for the face's reconstruction and the film's placing, and DFT relaxed the lowest that it found, with the ceramic's lower half held and the film's outer layers rigid. There is no dipole correction. Each material's crystal and surface energy, and an insulator's band edges, were calculated once beforehand, and aren't among this design's timed runs.", "check_against_measurements": {"summary": "The work of adhesion was compared with published wetting, mostly read at second hand (Harding 1970, Ogino 1973, Li 1992, Gladkikh 2015, and others). Nearly all is of liquid drops, whose works were divided by 0.78, the median ratio of the liquids' measured tensions to the calculated surface energies. On 46 pairs, changes were 0.73 J/m² off, against 0.84 for predicting none, but changes of substrate alone were no better than predicting none, and Fe, Co and Ni on silica came out about 1 J/m² too low. So the least change is supported only for a change of metal. A single contact angle, fitted to all pairs, does better, at 0.60. Pairs that reacted in the laboratory were left out, though some are allowed here, such as Ti on MgO. The angle was not scored, and the height and the barrier are unchecked. Three pairs that were found later, on Y₂O₃ and BaTiO₃, were missed by 0.4 to 0.6 J/m², and leave those figures nearly as they are. Only 16 of the listed crystals were compared, so the rest are unchecked, as are films of Sb, Bi and compounds.", "properties": {"work of adhesion": {"bar": "missed, with an error in a change of 0.73 J/m² where at most 0.45 was allowed, and 73% of signs right where 80% were needed", "least_change_taken_as_resolved": "0.8 J/m²"}}, "failed": {"a work of adhesion's change between two substrates": "an error in a change of 0.68 J/m², against a bar of 0.45 and 0.60 for predicting no change"}}, "warnings": ["There is no Hubbard U, and no spin unless the metal is a magnet, so electrons that pass to the oxide's cations are poorly described."], "work_of_adhesion_J_per_m2": 1.01, "work_to_part_J_per_m2": 1.01, "work_to_part_before_sides_relax_J_per_m2": 1.19, "work_to_part_by_PET_MAD_J_per_m2": 0.7, "given_back_as_sides_relax_J_per_m2": {"film": 0.02, "ceramic": 0.17}, "contact_angle_degrees": 118, "metal_surface_energy_J_per_m2": 1.89, "ceramic_surface_energy_mean_of_both_faces_J_per_m2": 0.68, "first_layer_above_highest_ceramic_atom_angstrom": 2.09, "first_layer_to_nearest_ceramic_atom": {"Pd–O": {"least_angstrom": 2.17, "mean_angstrom": 2.52, "film_atoms": 10, "film_atoms_near_the_least": 6, "near_means_within_angstrom": 0.35}, "Pd–Zn": {"least_angstrom": 2.7, "mean_angstrom": 2.99, "film_atoms": 10, "film_atoms_near_the_least": 6, "near_means_within_angstrom": 0.35}, "Pd–W": {"least_angstrom": 3.47, "mean_angstrom": 3.72, "film_atoms": 10, "film_atoms_near_the_least": 6, "near_means_within_angstrom": 0.35}}, "in_the_top_angstrom_of_a_cell_of_the_bare_face": "2 O and 1 Zn", "area_angstrom2": 68.5, "film_principal_strains": [0.0295, 0.0142], "angle_as_laid_between_film_shortest_in_plane_bond_and_face_shortest_repeat_degrees": 0.0, "k_mesh": [5, 2, 1], "electron_barrier_with_HSE06_edges_eV": 1.11, "ceramic_HSE06_gap_on_its_mesh_eV": 4.42, "barrier_range_over_the_middle_atoms_eV": 0.07, "barrier_definition": "The bulk's HSE06 conduction edge, lined up on the electrostatic potential at the slab's middle atoms, less the slab's r²SCAN+rVV10 Fermi level. The range is the span of those atoms' line-ups. That span is between single sites of a thin, relaxed slab, and isn't the mean's error. In 173 test designs the innermost atoms alone moved the mean by at most about 0.25 eV.", "bulk_HSE06_and_r2SCAN_edges_seconds_on_16_CPUs": 89, "crystals": ["ZnWO₄ is indexed in P2/c, with a = 4.657 Å, b = 5.696 Å, c = 4.901 Å, β = 90.5°, as DFT relaxed it. It started from the Crystallography Open Database's entry 1520641, which PET-MAD relaxed first."], "structure_relaxed_by_PET_MAD": {"cell_angstrom": [[-4.901, 0.0, 0.0], [0.114, -13.971, 0.0], [0.0, 0.0, 29.844]], "elements": ["O", "O", "O", "O", "O", "O", "Zn", "Zn", "Zn", "W", "W", "W", "O", "O", "O", "O", "O", "O", "O", "O", "O", "O", "O", "O", "W", "W", "W", "Zn", "Zn", "Zn", "O", "O", "O", "O", "O", "O", "O", "O", "O", "O", "O", "O", "Zn", "Zn", "Zn", "W", "W", "W", "O", "O", "O", "O", "O", "O", "O", "O", "O", "O", "O", "O", "W", "W", "W", "Zn", "Zn", "Zn", "O", "O", "O", "O", "O", "O", "Pd", "Pd", "Pd", "Pd", "Pd", "Pd", "Pd", "Pd", "Pd", "Pd", "Pd", "Pd", "Pd", "Pd", "Pd", "Pd", "Pd", "Pd", "Pd", "Pd", "Pd", "Pd", "Pd", "Pd", "Pd", "Pd", "Pd", "Pd", "Pd", "Pd", "Pd", "Pd", "Pd", "Pd", "Pd", "Pd", "Pd", "Pd", "Pd", "Pd"], "positions_angstrom": [[-2.04, -8.113, 5.503], [-2.078, -3.456, 5.503], [-2.002, -12.769, 5.503], [-0.279, -5.847, 5.5], [-0.317, -1.19, 5.5], [-0.241, -10.504, 5.5], [-3.591, -9.308, 6.032], [-3.629, -4.651, 6.032], [-3.553, -13.964, 6.032], [-1.161, -6.977, 6.558], [-1.199, -2.32, 6.558], [-1.123, -11.633, 6.558], [-4.554, -8.014, 7.081], [-4.592, -3.357, 7.081], [-4.516, -12.67, 7.081], [-2.671, -5.949, 7.081], [-2.709, -1.292, 7.081], [-2.633, -10.606, 7.081], [-0.248, -5.97, 8.253], [-0.286, -1.313, 8.253], [-0.21, -10.627, 8.253], [-2.083, -7.998, 8.256], [-2.121, -3.341, 8.256], [-2.045, -12.655, 8.256], [-3.616, -6.988, 8.725], [-3.654, -2.331, 8.725], [-3.578, -11.645, 8.725], [-1.186, -4.659, 9.477], [-1.225, -0.002, 9.477], [-1.148, -9.316, 9.477], [-2.878, -5.79, 9.826], [-2.916, -1.134, 9.826], [-2.84, -10.447, 9.826], [-4.36, -8.18, 9.826], [-4.398, -3.523, 9.826], [-4.322, -12.837, 9.826], [-1.898, -8.182, 11.247], [-1.942, -3.523, 11.237], [-1.879, -12.824, 11.236], [-0.422, -5.796, 11.232], [-0.477, -1.122, 11.243], [-0.401, -10.44, 11.252], [-3.598, -9.314, 11.511], [-3.636, -4.658, 11.513], [-3.679, 0.001, 11.516], [-1.15, -6.99, 12.338], [-1.208, -2.328, 12.335], [-1.144, -11.639, 12.342], [-4.501, -7.997, 12.795], [-4.556, -3.33, 12.784], [-4.499, -12.646, 12.79], [-2.697, -5.968, 12.786], [-2.762, -1.314, 12.792], [-2.695, -10.62, 12.802], [-0.229, -5.935, 13.982], [-0.302, -1.296, 14.011], [-0.226, -10.584, 14.028], [-2.066, -8.03, 14.017], [-2.112, -3.352, 14.0], [-2.059, -12.676, 13.989], [-3.592, -6.97, 14.413], [-3.657, -2.32, 14.429], [-3.596, -11.626, 14.422], [-1.174, -4.646, 15.162], [-1.234, 0.012, 15.165], [-1.14, -9.3, 15.275], [-2.745, -5.833, 15.535], [-2.856, -1.169, 15.558], [-2.753, -10.542, 15.589], [-4.438, -8.06, 15.571], [-4.452, -3.5, 15.532], [-4.425, -12.79, 15.529], [-4.869, -1.663, 17.752], [-2.398, -0.295, 17.642], [-4.816, -4.444, 17.655], [-2.361, -3.081, 17.737], [-4.81, -7.298, 17.686], [-2.36, -5.866, 17.678], [-4.805, -10.065, 17.705], [-2.325, -8.66, 17.696], [-4.75, -12.852, 17.678], [-2.307, -11.442, 17.67], [-1.584, -1.663, 19.929], [-4.041, -0.26, 19.914], [-1.547, -4.48, 19.895], [-4.015, -3.07, 19.935], [-1.532, -7.252, 19.892], [-4.008, -5.862, 19.883], [-1.507, -10.054, 19.92], [-3.968, -8.657, 19.928], [-1.494, -12.848, 19.838], [-3.948, -11.452, 19.915], [-3.202, -1.66, 22.098], [-0.762, -0.262, 22.098], [-3.179, -4.454, 22.098], [-0.74, -3.057, 22.098], [-3.156, -7.248, 22.098], [-0.717, -5.851, 22.098], [-3.133, -10.042, 22.098], [-0.694, -8.645, 22.098], [-3.11, -12.836, 22.098], [-0.671, -11.439, 22.098], [-4.835, -1.66, 24.344], [-2.396, -0.262, 24.344], [-4.812, -4.454, 24.344], [-2.373, -3.056, 24.344], [-4.79, -7.248, 24.344], [-2.35, -5.851, 24.344], [-4.767, -10.042, 24.344], [-2.328, -8.645, 24.344], [-4.744, -12.836, 24.344], [-2.305, -11.439, 24.344]]}, "structure_relaxed_by_DFT": {"cell_angstrom": [[-4.901, 0.0, 0.0], [0.114, -13.971, 0.0], [0.0, 0.0, 29.844]], "elements": ["O", "O", "O", "O", "O", "O", "Zn", "Zn", "Zn", "W", "W", "W", "O", "O", "O", "O", "O", "O", "O", "O", "O", "O", "O", "O", "W", "W", "W", "Zn", "Zn", "Zn", "O", "O", "O", "O", "O", "O", "O", "O", "O", "O", "O", "O", "Zn", "Zn", "Zn", "W", "W", "W", "O", "O", "O", "O", "O", "O", "O", "O", "O", "O", "O", "O", "W", "W", "W", "Zn", "Zn", "Zn", "O", "O", "O", "O", "O", "O", "Pd", "Pd", "Pd", "Pd", "Pd", "Pd", "Pd", "Pd", "Pd", "Pd", "Pd", "Pd", "Pd", "Pd", "Pd", "Pd", "Pd", "Pd", "Pd", "Pd", "Pd", "Pd", "Pd", "Pd", "Pd", "Pd", "Pd", "Pd", "Pd", "Pd", "Pd", "Pd", "Pd", "Pd", "Pd", "Pd", "Pd", "Pd", "Pd", "Pd"], "positions_angstrom": [[-2.04, -8.113, 5.503], [-2.078, -3.456, 5.503], [-2.002, -12.769, 5.503], [-0.279, -5.847, 5.5], [-0.317, -1.19, 5.5], [-0.241, -10.504, 5.5], [-3.591, -9.308, 6.032], [-3.629, -4.651, 6.032], [-3.553, -13.964, 6.032], [-1.161, -6.977, 6.558], [-1.199, -2.32, 6.558], [-1.123, -11.633, 6.558], [-4.554, -8.014, 7.081], [-4.592, -3.357, 7.081], [-4.516, -12.67, 7.081], [-2.671, -5.949, 7.081], [-2.709, -1.292, 7.081], [-2.633, -10.606, 7.081], [-0.248, -5.97, 8.253], [-0.286, -1.313, 8.253], [-0.21, -10.627, 8.253], [-2.083, -7.998, 8.256], [-2.121, -3.341, 8.256], [-2.045, -12.655, 8.256], [-3.616, -6.988, 8.725], [-3.654, -2.331, 8.725], [-3.578, -11.645, 8.725], [-1.186, -4.659, 9.477], [-1.225, -0.002, 9.477], [-1.148, -9.316, 9.477], [-2.878, -5.79, 9.826], [-2.916, -1.134, 9.826], [-2.84, -10.447, 9.826], [-4.36, -8.18, 9.826], [-4.398, -3.523, 9.826], [-4.322, -12.837, 9.826], [-1.901, -8.182, 11.225], [-1.943, -3.524, 11.211], [-1.877, -12.824, 11.213], [-0.419, -5.804, 11.21], [-0.468, -1.132, 11.212], [-0.394, -10.447, 11.226], [-3.597, -9.316, 11.539], [-3.634, -4.663, 11.536], [-3.676, 0.0, 11.538], [-1.152, -6.99, 12.33], [-1.203, -2.331, 12.319], [-1.139, -11.641, 12.332], [-4.503, -8.001, 12.772], [-4.554, -3.339, 12.756], [-4.496, -12.656, 12.759], [-2.696, -5.971, 12.758], [-2.752, -1.317, 12.762], [-2.688, -10.627, 12.778], [-0.244, -5.942, 13.96], [-0.301, -1.301, 13.971], [-0.23, -10.596, 13.994], [-2.059, -8.03, 13.991], [-2.102, -3.358, 13.969], [-2.045, -12.684, 13.964], [-3.598, -6.98, 14.391], [-3.653, -2.33, 14.399], [-3.593, -11.642, 14.396], [-1.177, -4.647, 15.193], [-1.228, -0.01, 15.187], [-1.143, -9.314, 15.307], [-2.778, -5.818, 15.494], [-2.868, -1.172, 15.52], [-2.774, -10.547, 15.555], [-4.419, -8.084, 15.538], [-4.437, -3.501, 15.501], [-4.408, -12.816, 15.488], [-4.91, -1.66, 17.703], [-2.43, -0.295, 17.589], [-4.845, -4.459, 17.604], [-2.382, -3.106, 17.688], [-4.834, -7.307, 17.64], [-2.379, -5.882, 17.626], [-4.848, -10.072, 17.673], [-2.347, -8.655, 17.666], [-4.773, -12.853, 17.626], [-2.334, -11.441, 17.626], [-1.601, -1.655, 19.877], [-4.046, -0.257, 19.868], [-1.547, -4.474, 19.853], [-4.029, -3.066, 19.877], [-1.533, -7.236, 19.851], [-4.005, -5.859, 19.837], [-1.523, -10.047, 19.876], [-3.978, -8.654, 19.88], [-1.503, -12.843, 19.796], [-3.957, -11.454, 19.868], [-3.194, -1.653, 22.036], [-0.754, -0.256, 22.036], [-3.171, -4.447, 22.036], [-0.732, -3.05, 22.036], [-3.148, -7.241, 22.036], [-0.709, -5.844, 22.036], [-3.125, -10.036, 22.036], [-0.686, -8.638, 22.036], [-3.102, -12.83, 22.036], [-0.663, -11.433, 22.036], [-4.827, -1.653, 24.282], [-2.388, -0.256, 24.282], [-4.804, -4.447, 24.282], [-2.365, -3.05, 24.282], [-4.782, -7.241, 24.282], [-2.342, -5.844, 24.282], [-4.759, -10.035, 24.282], [-2.32, -8.638, 24.282], [-4.736, -12.83, 24.282], [-2.297, -11.432, 24.282]]}, "run_times": ["search of a film's placings with PET-MAD (112 atoms): 88 s on 16 vCPUs (AMD EPYC).", "r²SCAN+rVV10 relaxation of a slab, 5 runs (40 to 112 atoms): 35 to 329 s each on 16 vCPUs (AMD EPYC).", "r²SCAN+rVV10 levels of a slab (112 atoms): 64 s on 16 vCPUs (AMD EPYC)."]}